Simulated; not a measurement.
{"formula": "CaAl2SiN4", "space_group": "Pmn2_1", "property": "electronic permittivity and Born charges", "method": {"name": "HSE06 perturbation theory, with the ions held, on the structure from r²SCAN", "program": "dft", "known_error": "In our tests of HSE06 on 19 crystals without moments, the electronic permittivity was typically 2% from the measured one, and at worst 35% too low."}, "notes": ["The indices and the reflectance, at normal incidence, hold well below the gap and above the vibrations, and the polarisability is by Clausius and Mossotti's relation. A single permittivity is a mean over directions, and the single index and the reflectance follow from the mean electronic permittivity. The principal indices are listed lowest first, and the birefringence is their spread.", "Tensors have x along a and y in the plane of a and b, and a Born tensor is that of the atom at its site's listed position, with a row for each direction of the field. An element's sites are numbered in the structure's order.", "The structure's stability wasn't tested in HSE06.", "The remaining notes are on the crystal's structure and ground state.", "The gap in r²SCAN is typically 20 to 30% too narrow, by our tests."], "structure": {"cell": {"a": 6.695, "b": 5.359, "c": 5.097}, "sites": [["Ca", "2a", 0, 0.17, 0], ["Al", "4b", 0.2487, 0.3364, 0.4801], ["Si", "2a", 0, 0.8059, 0.4777], ["N", "2a", 0, 0.1369, 0.5259], ["N", "2a", 0, 0.7546, 0.1369], ["N", "4b", 0.2034, 0.656, 0.6167]], "relaxed_in": "r²SCAN", "starting_structure": "a calculated one from the Alexandria database"}, "values": {"electronic_permittivity": 4.29, "refractive_index": 2.07, "principal_refractive_indices": [2.062, 2.071, 2.08], "birefringence": 0.018, "reflectance_below_the_gap": 0.122, "electronic_polarisability_Å3_per_formula_unit": 11.4, "electronic_permittivity_tensor": [[4.33, 0, 0], [0, 4.29, 0], [0, 0, 4.25]], "born_charges_e": [{"site": "Ca", "mean": 2.28, "tensor": [[2.24, 0, 0], [0, 2.33, -0.06], [0, -0.04, 2.28]]}, {"site": "Al", "mean": 2.64, "tensor": [[2.82, 0, 0.03], [0.06, 2.46, 0.08], [0.13, 0.03, 2.65]]}, {"site": "Si", "mean": 3.02, "tensor": [[2.78, 0, 0], [0, 3.26, -0.11], [0, -0.16, 3.04]]}, {"site": "N1", "mean": -2.66, "tensor": [[-2.58, 0, 0], [0, -3.16, -0.1], [0, -0.05, -2.24]]}, {"site": "N2", "mean": -2.62, "tensor": [[-2.63, 0, 0], [0, -2.25, -0.24], [0, -0.14, -2.99]]}, {"site": "N3", "mean": -2.65, "tensor": [[-2.72, 0.35, -0.35], [0.29, -2.55, 0], [-0.33, 0.04, -2.7]]}]}, "ground_state": {"method": "r²SCAN", "program": "dft", "energy_above_hull_meV_per_atom": 91, "magnetic_order": "none"}, "run_times": {"this_property": ["HSE06 single point (16 atoms, 3×3×3 k-mesh): 16 s on 16 vCPUs (Intel Xeon).", "HSE06 DFPT permittivity and Born charges with their ground state (16 atoms, 3×3×3 k-mesh, further k-points of its own for the field's response): 73 s on 16 vCPUs (Intel Xeon).", "Together these used 24 vCPU-minutes."]}}